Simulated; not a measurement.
{"formula": "LuY3O6", "space_group": "C2", "property": "point defect", "of": {"defect": "interstitial O"}, "method": {"name": "HSE06 supercell at one k-point, with the atoms held where r²SCAN left them after a search in PBEsol, and corrected for its size", "program": "VASP 6.6.1, with our DFT code for the band gap and the permittivities, and pydefect 0.10.1 for the correction"}, "notes": ["Charges from +2 to −2 were calculated, in a supercell of 80 atoms whose images lie 10.5 Å apart. There, at one mean-value k-point, away from Γ, VASP relaxed 18 defect structures with PBEsol, and then, with r²SCAN, the best at each charge that the defect held. A relaxation stops, often at its first step in the second functional, once it is predicted to gain under 4 meV more in the first or 8 meV in the second, and that gain is counted. One that runs out of steps may have up to 50 meV left. The size correction (after Kumagai and Oba) uses a static permittivity of 12.7 to 12.9 by axis.", "Each charge's spin was chosen at a k-point that splits degenerate levels, and in PBEsol unless another came close there, so a higher one may be the true one. Only its likeliest places were calculated, so a lower one may have been missed. Only the nearest neighbours are listed, so longer bonds may be left out.", "The remaining notes are on the crystal's structure and ground state.", "The gap in r²SCAN is typically 20 to 30% too narrow, by our tests."], "caution": "Some of these results are doubtful; see the notes after them.", "structure": {"cell": {"a": 14.913, "b": 10.548, "c": 10.543, "beta": 134.99}, "sites": [["Lu", "2a", 0, 0, 0], ["Lu", "2a", 0, 0.498, 0], ["Lu", "4c", 0.249, 0.2819, 0.2166], ["Y", "2b", 0, 0.0636, 0.5], ["Y", "2b", 0, 0.5656, 0.5], ["Y", "4c", 0.0009, 0.2808, 0.2478], ["Y", "4c", 0.0005, 0.7827, 0.7504], ["Y", "4c", 0.2174, 0.5319, 0.4671], ["Y", "4c", 0.2187, 0.0319, 0.969], ["Y", "4c", 0.249, 0.7819, 0.2809], ["O", "4c", 0.0959, 0.6501, 0.2038], ["O", "4c", 0.0981, 0.4119, 0.4879], ["O", "4c", 0.0995, 0.1517, 0.995], ["O", "4c", 0.1017, 0.9104, 0.7087], ["O", "4c", 0.128, 0.9249, 0.2778], ["O", "4c", 0.1285, 0.423, 0.9793], ["O", "4c", 0.1301, 0.1409, 0.4787], ["O", "4c", 0.1305, 0.6427, 0.7814], ["O", "4c", 0.1395, 0.8818, 0.0202], ["O", "4c", 0.1409, 0.1842, 0.7626], ["O", "4c", 0.1417, 0.3798, 0.2587], ["O", "4c", 0.1432, 0.6863, 0.5239]], "relaxed_in": "r²SCAN", "starting_structure": "a guess, made by putting other elements into another crystal's structure, and relaxing or resizing it with learned potentials"}, "values": {"host_band_gap_eV": 5.59, "stable_charges": [0, -2], "transition_levels": [{"charges": "0/-2", "above_valence_band_eV": 2.03, "below_conduction_band_eV": 3.56}]}, "ground_state": {"method": "r²SCAN", "program": "our DFT code", "energy_above_hull_meV_per_atom": 2, "magnetic_order": "none"}, "notes_on_the_results": {"notes": ["VASP then ran HSE06 on four of the defect's structures and on the perfect cell, with the atoms held. Those are the states that were stable in r²SCAN or might become so, and the hybrid hasn't tested any other charge. The valence-band top is the perfect cell's highest level, moved by r²SCAN's step from its k-point to the true top, and the gap of 5.6 eV is HSE06's by our DFT code.", "A carrier is widely spread in the hybrid. In so small a cell its exchange with itself and the size correction then make its level too deep, so that isn't settled.", "A charge of +1 isn't counted, since its last carriers are probably the band's own, which only so small a cell holds near the defect.", "As the Fermi level rises through the gap, the defect's charge seems to go from +1 to 0, then −2. (+1/0) isn't settled, and came out 0.05 eV above the valence-band top and 5.54 eV below the conduction-band bottom. (0/−2) lies 2.03 eV above the valence-band top and 3.56 eV below the conduction-band bottom. It takes more than one electron at once (negative U), and there the charge −1 lies 0.41 eV higher.", "Counting from the valence-band top, the study from r²SCAN's energies, in the same gap, has (0/−2) at 1.94 eV.", "At a charge of −2, it has 4 Y at 2.21 Å and 6 O at 2.62 to 2.67 Å. At a charge of 0, it has 1 O at 1.50 Å. At a charge of +1, with one unpaired electron and 37% of the atoms' spin on two O, it has 1 O at 1.49 Å.", "At a charge of 0, HSE06 leaves a force of 1.3 eV/Å, net of any in the perfect cell, on an atom, so that state might gain up to some tenths of an eV by relaxing. At a charge of +1 a carrier has a wide orbital, which in so small a cell gains up to 0.11 eV too much by exchange with itself, so it may be bound that much less.", "HSE06 often makes so wide a gap too narrow, by a few tenths of an eV or, in the widest, by over 2 eV, so levels may lie further from one edge or both than is given, and one just inside the true gap may be missed."], "on_the_method": {"known_error": "This sort of defect wasn't checked systematically, but donors' levels deeper than 0.1 eV were 0.3 eV from measured ones on average, and anion vacancies' 0.5 eV."}}, "run_times": {"this_property": ["Our DFT code, r²SCAN single point (40 atoms, 24 k-points): 16 s on 16 vCPUs (AMD EPYC).", "Our DFT code, HSE06 single point with band energies (40 atoms, 2×2×2 k-mesh, bands at 2 k-points): 5.1 min on 16 vCPUs (AMD EPYC).", "Our DFT code, r²SCAN single point with band energies (40 atoms, 32 k-points, bands at 4 k-points): 25 s on 16 vCPUs (AMD EPYC).", "Our DFT code, r²SCAN DFPT Γ-point phonons, permittivity and Born charges with their ground state (40 atoms, 24 k-points, further k-points of its own for the field's response): 5.0 min on 16 vCPUs (AMD EPYC).", "pydefect, finite-size charge corrections, 18 runs: 2 to 4 s each on 4 vCPUs, summing to 41 s.", "Its runs, timed or not, include those on the perfect crystal, and the semilocal search for the defect's structures."]}}